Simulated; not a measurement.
{"formula": "Rb2NpSnSe4", "space_group": "P2/m", "property": "Mössbauer parameters", "of": {"nucleus": "237Np"}, "method": {"name": "r²SCAN+rVV10", "program": "dft", "known_error": "In our tests its isomer shifts missed 6 measured ones by 6 mm/s on average, of a range of 92."}, "notes": ["The parameters are for atoms at rest. They are calculated with harder PAW data than usual. Velocities are for the γ ray of 59.54 keV. The coupling is eQVzz, for the ground level's tabulated quadrupole moment Q of +3886 mb (Stone, IAEA, INDC(NDS)-0833, 2021).", "The isomer shift is against NpAl₂, from the density at the nucleus by a straight line that is fitted to the measured shifts of 6 sites. So few sites, of which only one is in a metal, make the known error itself unsure. The one of Np(VI) was missed by 16 mm/s when it was left out of the fit. We haven't compared this nucleus's calculated couplings with measured ones.", "Spin–orbit coupling is left out, which can move the gradients at and beside Np and Sn. In our tests it moved some heavy elements' by next to nothing, and Bi's in Bi₂Se₃ by over half.", "The gradients are those of the magnetic state, whose order, uneven filling of the orbitals or slight distortion can give a site a gradient or an asymmetry that the structure's symmetry forbids.", "The remaining notes are on the crystal's structure and ground state.", "A partly filled 5f shell has several states in r²SCAN, and a calculation can end in one that is up to 0.1 eV per atom above the lowest, with another gap and another ranking of the magnetic orders.", "The ground state's moments on neptunium are the spins alone, without the orbital moments that spin–orbit coupling brings. The real moments on neptunium, and their order, may be quite different, or they may vanish.", "r²SCAN puts the filled 5f levels of neptunium too high and the empty ones too low, so the real gap may be much wider than r²SCAN's.", "r²SCAN+rVV10 can choose the wrong magnetic order, or give one to a crystal that really has none."], "values": {"sites": {"Np": {"isomer_shift_mm_per_s": 3, "quadrupole_coupling_mm_per_s": null}}}, "structure": {"cell": {"a": 7.55, "b": 4.288, "c": 8.127, "beta": 107.08}, "sites": [["Rb", "1a", 0, 0, 0], ["Rb", "1e", 0.5, 0.5, 0], ["Np", "1f", 0, 0.5, 0.5], ["Sn", "1g", 0.5, 0, 0.5], ["Se", "2m", 0.2209, 0, 0.6959], ["Se", "2n", 0.2488, 0.5, 0.3031]], "relaxed_in": "r²SCAN+rVV10", "starting_structure": "a calculated one from the Alexandria database"}, "ground_state": {"method": "r²SCAN+rVV10", "program": "dft", "energy_above_hull_meV_per_atom": 23, "magnetic_order": "antiferromagnetic"}, "notes_on_the_results": {"notes": ["At Np the calculation gives a quadrupole coupling eQVzz of +24.24 mm/s, from Vzz = +12.4 at 65° to its shortest bond (to Se) and η = 0.70, with Vzz in 10²¹ V/m².", "No quadrupole coupling is given as a value, since the f shell may be partly filled, and this calculation can't be relied on for which of its orbitals are filled.", "No hyperfine field is given, since at Np it usually comes mostly from the 5f electrons' orbital moment, which needs spin–orbit coupling."]}, "run_times": {"this_property": ["r²SCAN+rVV10 single point with electric field gradients (16 atoms, 72 k-points, spin-polarised, 800 eV cutoff): 4.5 min on 16 vCPUs (Intel Xeon)."]}}